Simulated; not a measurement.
{"formula": "K5AuP2", "space_group": "P6_3/mmc", "property": "Seebeck coefficient against doping and temperature", "of": {"carriers": "electrons"}, "method": {"name": "Boltzmann equation at a constant relaxation time, on HSE06's bands with spin–orbit coupling, as our own script fitted them to its levels and r²SCAN's", "program": "The DFT code and BoltzTraP2 26.3.1", "known_error": "In our tests on 16 doped crystals with gaps under 1 eV in r²SCAN, it missed 66 measured coefficients by 20 μV/K in the median, and nine in ten by under 70. Our checks add no k-points between the lines that a note describes, so a value can occasionally be off by several times what they show, above all where many bands cross near an edge, as in a supercell."}, "notes": ["Each mass is that of one parabolic band with as many electrons and the same conductivity or Seebeck coefficient.", "The values without an axis are for grains of all orientations side by side.", "While one sign of carrier conducts, the coefficient depends on how the relaxation time changes with energy, and not on its length. The second set of values has scattering in proportion to the density of states, which in doped crystals missed measurements by more, nearly always falling short, and sometimes had the wrong sign.", "Doping only moves the Fermi level in the static crystal's bands, which is crude at 10²¹ per cm³. Phonon drag and polarons are left out, and whether the crystal can be so doped or so heated isn't calculated."], "caution": "Some of these results are doubtful; see the notes after them.", "structure": {"cell": {"a": 5.597, "c": 18.645}, "sites": [["K", "2c", "1/3", "2/3", 0.25], ["K", "4e", 0, 0, 0.1466], ["K", "4f", "1/3", "2/3", 0.049], ["Au", "2d", "1/3", "2/3", 0.75], ["P", "4f", "1/3", "2/3", 0.6221]], "relaxed_in": "r²SCAN+rVV10", "starting_structure": "a measured one from the Crystallography Open Database"}, "values": {"net_doping_per_cm3": [1e+18, 1e+19, 1e+20, 1e+21], "seebeck_coefficient_microvolt_per_K": {"300 K": [-349, -164, -47, null], "600 K": [-439, -246, -91, null], "900 K": [-494, -301, -131, null]}, "seebeck_coefficient_with_scattering_by_density_of_states_microvolt_per_K": {"300 K": [-303, -125, null, null], "600 K": [-389, -198, -51, null], "900 K": [-438, -245, -76, null]}, "seebeck_coefficient_by_axis_microvolt_per_K": {"a": {"300 K": [-348, -164, -46, null], "600 K": [-438, -245, -88, null], "900 K": [-490, -298, -127, null]}, "c": {"300 K": [null, -165, null, null], "600 K": [-441, -249, null, null], "900 K": [-499, -305, null, null]}}, "conductivity_over_relaxation_time_1e18_per_ohm_m_s": {"300 K": [0.087, 0.86, 7.6, null], "600 K": [0.083, 0.82, 7.4, null], "900 K": [0.079, 0.77, 7.0, null]}, "conductivity_over_relaxation_time_by_axis_1e18_per_ohm_m_s": {"a": {"300 K": [0.073, 0.72, 6.3, null], "600 K": [0.069, 0.68, 6.1, null], "900 K": [0.065, 0.63, 5.7, null]}, "c": {"300 K": [null, 1.1, 10, null], "600 K": [0.11, 1.1, null, null], "900 K": [0.11, 1.0, null, null]}}, "undoped_seebeck_coefficient_microvolt_per_K": {"900 K": -594}, "undoped_seebeck_coefficient_with_scattering_by_density_of_states_microvolt_per_K": {"900 K": -634}, "undoped_seebeck_coefficient_by_axis_microvolt_per_K": {"a": {"900 K": -535}, "c": {"900 K": -671}}, "undoped_conductivity_over_relaxation_time_1e18_per_ohm_m_s": {"900 K": 0.0084}, "undoped_conductivity_over_relaxation_time_by_axis_1e18_per_ohm_m_s": {"a": {"900 K": 0.0072}, "c": {"900 K": 0.011}}, "undoped_carriers_of_each_sign_per_cm3": {"900 K": 1e+17}, "fermi_level_above_the_conduction_band_bottom_eV": {"300 K": [-0.04, 0.04, 0.22, null], "600 K": [-0.13, 0.0, 0.21, null], "900 K": [-0.25, -0.07, 0.19, null]}, "conductivity_mass_in_electron_masses": {"300 K": [0.32, 0.33, 0.37, null], "600 K": [0.34, 0.34, 0.38, null], "900 K": [0.36, 0.37, 0.4, null]}, "seebeck_mass_in_electron_masses": {"300 K": [0.32, 0.32, 0.34, null], "600 K": [0.33, 0.33, 0.35, null], "900 K": [0.34, 0.34, 0.36, null]}, "highest_power_factor_over_relaxation_time_1e10_W_per_m_K2_s": {"300 K": 2.4, "600 K": 6.5, "900 K": 13}, "doping_at_that_power_factor_per_cm3": {"300 K": 2e+19, "600 K": 5e+19, "900 K": 6e+20}, "seebeck_coefficient_at_that_power_factor_microvolt_per_K": {"300 K": -130, "600 K": -132, "900 K": -70}, "with_a_coefficient_of_at_least_100_microvolt_per_K": {"highest_power_factor_over_relaxation_time_1e10_W_per_m_K2_s": {"900 K": 12}, "doping_at_that_power_factor_per_cm3": {"900 K": 1e+20}, "seebeck_coefficient_at_that_power_factor_microvolt_per_K": {"900 K": -125}}, "gap_of_these_bands_eV": 1.23}, "ground_state": {"method": "r²SCAN+rVV10", "program": "dft", "energy_above_hull_meV_per_atom": 0, "magnetic_order": "none"}, "notes_on_the_results": {"notes": ["The bands are r²SCAN's, corrected by a fit to HSE06's own levels at 33 k-points. Near the edges the fit misses a point that is left out of it by about 2 meV, on average.", "The bands have a gap of 1.23 eV, against a gap of 0.90 eV in r²SCAN with spin–orbit coupling.", "The sums count the calculated bands' states within 1.2 eV of the band edges, with BoltzTraP2's limit on the Fermi function's argument (fd._FD_XMAX) set to 60. For the second set, our script finds the mean squared velocity at each energy in bins of 0.005 meV, on up to eight randomly shifted k-meshes.", "BoltzTraP2 interpolated the bands from 180 k-points that symmetry leaves distinct, and misses further points near the edges by about 1 meV. The crystal's lattice planes lie up to 18.6 Å apart, so each k-point near a band edge was put on a line of 16 across the zone, at right angles to those planes. As a check, the sums were repeated with lines of half as many, and with a Fourier series that is smoother from one line to the next, each time with other random shifts. That changes the given tables of Seebeck coefficients and conductivities by 5% or less, with a coefficient's size taken as at least 86 μV/K and at most 500. Any that it changes by over 5%, or doesn't give, is null, as is an axis's coefficient wherever its conductivity is. So is any mass or power factor that rests on one, or itself changes by over 10%, or whose best doping isn't settled.", "The undoped values hang on the gap, and the coefficient above all on the assumption that electrons and holes have the same relaxation time. At 300 and 600 K so few carriers cross the gap that they aren't given.", "A Seebeck coefficient is also null where the Fermi level would lie over 0.5 eV beyond the gap, which wasn't calculated.", "The highest power factor is sought among the dopings of 10¹⁷ to 10²¹ per cm³ that give the coefficient the carriers' own sign, and leave the Fermi level within 0.5 eV of the gap. At 900 K it is still rising at one of those limits. At 900 K its coefficient is under 100 μV/K in size, so the carriers' own conduction of heat would leave a poor thermoelectric.", "The remaining notes are on the crystal's structure and ground state.", "At its size, the gap in r²SCAN+rVV10 is typically 20 to 40% too narrow, by our tests, and can be under half the real one."]}, "run_times": {"this_property": ["r²SCAN single point, 2 runs (16 atoms): 14 s (32 k-points) and 22 s (98 k-points) on 4 vCPUs (AMD EPYC).", "r²SCAN single point with band energies (16 atoms, 72 k-points, bands at 47 k-points): 10 s on 16 vCPUs (AMD EPYC).", "r²SCAN single point with band energies (16 atoms, 72 k-points, bands at 8 k-points): 22 s on 4 vCPUs (AMD EPYC).", "r²SCAN+SOC single point with band energies, 4 runs (16 atoms, 54 k-points): from 16 s (bands at 3 k-points) to 98 s (bands at 55 k-points) on 16 vCPUs (Intel Xeon), summing to 3.2 min.", "Gaussian-process model of a hybrid's correction to the bands, 3 runs: 1 s each on 4 vCPUs, summing to 3 s.", "HSE06+SOC single point with band energies, 2 runs (16 atoms, 9 k-points, light settings): 4.1 min (bands at 12 k-points) and 5.3 min (bands at 18 k-points) on 32 vCPUs (Intel Xeon).", "r²SCAN+SOC single point with band energies, 2 runs (16 atoms, 54 k-points): 63 s (bands at 62 k-points) and 70 s (bands at 63 k-points) on 16 vCPUs (Intel Xeon).", "BoltzTraP2, band interpolation and Boltzmann transport, 3 runs (16 atoms, 10 bands): from 9 s (100 irreducible k-points) to 19 s (180 irreducible k-points) on 4 vCPUs (AMD EPYC), summing to 46 s.", "Together these used 6.7 vCPU-hours."]}}